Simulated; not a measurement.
{"formula": "YMg14Sn", "space_group": "Amm2", "property": "Bader charges", "method": {"name": "r²SCAN, with Bader's analysis of the density", "program": "our DFT code", "known_error": "In our tests on over 100 crystals, our DFT code's and VASP's mean charges of an element differed by 0.01 e in the median, and by about 0.3 e at most, in perchlorates, where our DFT code's match a calculation with all the electrons."}, "notes": ["A Bader charge is not an oxidation state: in a salt it's usually smaller, and in an alloy it also counts how the atoms share the space.", "Our own script averages the atoms' charges, and gives any maximum of the density on a bond between two like atoms of a non-metal or metalloid to those atoms.", "Electrons between the atoms, as in an electride, count as an atom's unless the density has a maximum there.", "The values leave out spin–orbit coupling."], "caution": "Some of these results are doubtful; see the notes after them.", "values": {"mean_charges_e": {"Y": null, "Mg": null, "Sn": -2.76}, "mean_basin_volumes_Å3": {"Y": 21.9, "Mg": 19.9, "Sn": 50.5}, "electrons_outside_the_atoms_per_formula_unit": null}, "structure": {"cell": {"a": 10.387, "b": 6.315, "c": 11.344}, "sites": [["Y", "2a", 0, 0, 0], ["Mg", "2b", 0.5, 0, 0.0033], ["Mg", "2b", 0.5, 0, 0.5016], ["Mg", "4c", 0.2435, 0, 0.341], ["Mg", "4c", 0.2571, 0, 0.8388], ["Mg", "4d", 0, 0.2459, 0.7504], ["Mg", "4e", 0.5, 0.2467, 0.2541], ["Mg", "8f", 0.2569, 0.2484, 0.0916], ["Sn", "2a", 0, 0, 0.5091]], "relaxed_in": "r²SCAN", "starting_structure": "a calculated one from the Alexandria database"}, "ground_state": {"method": "r²SCAN", "program": "our DFT code", "energy_above_hull_meV_per_atom": 69, "magnetic_order": "none"}, "notes_on_the_results": {"notes": ["The density has maxima away from the nuclei, whose 2.15 electrons per formula unit belong to no atom.", "Some are so faint that a small change of the density could remove them. Y has +0.97 e with them and about +0.66 without and Mg has +0.28 e with them and about +0.15 without, so these charges are not settled.", "The basins leave out 6% of the cell, where the density is under 0.001 electrons per bohr³ or belongs to no atom.", "The remaining notes are on the crystal's structure and ground state.", "Learned potentials relaxed some other structures of this formula and put them higher, and DFT didn't calculate them, so one may still be lower."]}, "run_times": {"this_property": ["Our DFT code, r²SCAN single point with Bader charges (16 atoms, 648 k-points): 49 s on 16 vCPUs (AMD EPYC)."]}}